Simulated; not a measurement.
{"formula": "AuZn3", "space_group": "Pm-3n", "property": "orbital make-up of the electronic states", "method": {"name": "r²SCAN, with Löwdin's projections of the states", "program": "our DFT code", "known_error": "In our tests on 61 crystals, our DFT code and VASP agreed within 0.05 eV on a centre and 1 point on a share nine times in ten, but another choice of orbitals often changes a share by 10 to 60% of itself, and typically moves a centre by 0.1 eV, or by 0.3 for an early metal's d and 0.7 for a metal's p."}, "notes": ["Our DFT code projects the states on free atoms' orbitals, made orthogonal by Löwdin's method, and our own script averages over energy, so counts and shares are approximate.", "A shell's centre is the mean energy of the middle 80% of its filled states, over all its element's atoms, and its marks are the means around their 10% and 90% points. Its count includes its share of the bonds, so a formally empty shell has one too.", "In our tests against measurement (in arXiv:1505.05245 and arXiv:2007.11150), r²SCAN put the d states of Zn and Cd 1.6 to 3.2 eV too high.", "Energies are from the Fermi level, and states are counted down to −12 eV, or −17 for Zn 3d. A shell may have gaps between its marks, so its centre is a mean and needn't be a level. Weight in a distant band can pull a mark far out, and the centre too.", "Densities of states are of both spins, and are converged to about 5%, except beside narrow peaks and in dips. Those at the Fermi level are averaged over about 0.1 eV, so beside a steep edge they take in its tail.", "These states are calculated without spin–orbit coupling, which would split Au 5d."], "caution": "Some of these results are doubtful; see the notes after them.", "values": {"filled_shells": {"Au 5d": {"electrons_per_atom": 9.7, "centre_eV": -5.52, "lower_mark_eV": -7.6, "upper_mark_eV": -4.3}, "Zn 3d": {"electrons_per_atom": 10.0, "centre_eV": -7.88, "lower_mark_eV": -8.5, "upper_mark_eV": -7.1}}, "states_at_the_fermi_level_per_eV_per_atom": 0.25, "mean_states_per_eV_per_atom_in_ranges_from_the_fermi_level": {"−1.5 to 0 eV": 0.25, "−0.3 to 0 eV": 0.26, "0 to 0.3 eV": 0.22, "0 to 1.5 eV": 0.18}, "shares_at_the_fermi_level_percent": {"Au 5d": 5, "Zn 3d": 2, "the rest": 94}, "states_at_the_fermi_level_per_eV_per_atom_of_its_element": {"Au 5d": 0.046, "Zn 3d": 0.005}}, "structure": {"cell": {"a": 7.851}, "sites": [["Au", "2a", 0, 0, 0], ["Au", "6c", 0.25, 0, 0.5], ["Zn", "24k", 0, 0.1637, 0.3001]], "relaxed_in": "r²SCAN", "starting_structure": "a measured one from the Crystallography Open Database"}, "ground_state": {"method": "r²SCAN", "program": "our DFT code", "energy_above_hull_meV_per_atom": 0, "magnetic_order": "none"}, "notes_on_the_results": {"notes": ["Within 1.5 eV of the Fermi level the density of states, per eV and atom and averaged over about 0.1 eV, is highest (0.39) at the lower end of that range. Within 1.5 eV of the Fermi level it is lowest (0.11) at +0.80 eV.", "The rest of the states lies in shells that aren't named, such as most elements' outer s, or in no orbital, as between the atoms. At the Fermi level it is so large that the named shells are a poor description. Most metals' empty p shells aren't projected on, so their neighbours' counts and shares take in part of that weight.", "The remaining notes are on the crystal's structure and ground state.", "Learned potentials relaxed some other structures of this formula and put them higher, and DFT didn't calculate them, so one may still be lower."]}, "run_times": {"this_property": ["Our DFT code, r²SCAN single point with density of states (32 atoms, 5×5×5 k-mesh, 9×9×9 k-mesh for the density of states): 48 s on 16 vCPUs (AMD EPYC)."]}}